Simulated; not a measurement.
{"formula": "ZrS3", "space_group": "P2_1/m", "property": "relaxed structure and ground state", "method": {"name": "PBEsol", "program": "dft", "in_general": "The crystal is relaxed with density functional theory in a plane-wave PAW code, using PBEsol, a GGA functional, with spin. DFT starts from a learned potential's guess (PET-MAD or PET-OMat) where that lies near the starting structure, and from the starting structure too where the guess goes far. A few collinear magnetic orders are tried wherever a moment survives, and the relaxation keeps the starting symmetry unless such an order lowers it. All this is at 0 K, for perfectly ordered crystals, without zero-point energy, spin–orbit coupling, a Hubbard U or long-range dispersion forces."}, "structure": {"cell": {"a": 5.08, "b": 3.601, "c": 9.091, "beta": 97.14}, "sites": [["Zr", "2e", 0.2161, 0.25, 0.3475], ["S", "2e", 0.0272, 0.25, 0.8247], ["S", "2e", 0.6179, 0.25, 0.8248], ["S", "2e", 0.7378, 0.25, 0.4454]], "relaxed_in": "PBEsol", "starting_structure": "a calculated one from the Materials Project", "before_relaxation": {"space_group": "P2_1/m", "cell": {"a": 5.178, "b": 3.652, "c": 9.198, "beta": 97.42}, "sites": [["Zr", "2e", 0.2152, 0.25, 0.3482], ["S", "2e", 0.0234, 0.25, 0.8238], ["S", "2e", 0.6257, 0.25, 0.8241], ["S", "2e", 0.7379, 0.25, 0.4472]]}}, "values": {"volume_Å3_per_atom": 20.63, "density_g_per_cm3": 3.77, "formation_energy_eV_per_atom": -1.296, "band_gap_eV": 0.92, "least_direct_gap_eV": 1.07, "magnetic_order": "none"}, "notes_on_the_results": {"notes": ["Relaxed ZrS₃: space group P2_1/m, 8 atoms in the primitive cell, 20.63 Å³ per atom, 3.77 g/cm³", "Neighbours: Zr has 8 S (2 at 2.59, 4 at 2.60 and 2 at 2.69 Å). S1 has 1 S at 2.08 Å and 2 Zr at 2.60 Å. S2 has 1 S at 2.08 Å and 2 Zr at 2.60 Å. S3 has 4 Zr (2 at 2.59 and 2 at 2.69 Å). The shortest Zr–Zr distance is 3.60 Å.", "The strongest bonds, judged by their lengths, form layers, and the shortest contact between those is S–S at 3.70 Å.", "Formation energy: −1.296 eV per atom, from hcp Zr (space group P6_3/mmc) and orthorhombic S₈ (space group Fddd).", "Magnetism: no moments survive from a start with parallel spins.", "Band gap (PBEsol): 0.92 eV, indirect, from a point near k = (0.2, 0, −0.01) to the zone-boundary point k = (0, 0, 0.5). The least direct gap is 1.07 eV, at a point near k = (0.07, 0, −0.45). Here k is in the reciprocal axes of the conventional cell."]}, "run_times": {"this_calculation": ["PBEsol single point, 2 runs (8 atoms): 5 s (60 k-points, spin-polarised) and 6 s (256 k-points) on 4 vCPUs (AMD EPYC).", "PBEsol relaxation, 2 runs (8 atoms): 7 s (120 k-points, 3 steps) and 15 s (60 k-points, 9 steps) on 4 vCPUs (AMD EPYC).", "PBEsol relaxation (8 atoms, 252 k-points, 2 steps): 3 s on 16 vCPUs (AMD EPYC).", "PBEsol single point with band energies, 4 runs (8 atoms, 150 k-points): from 4 s (bands at 20 k-points) to 12 s (bands at 227 k-points) on 4 vCPUs, summing to 34 s.", "Together these used 5.3 vCPU-minutes."]}}